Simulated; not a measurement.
{"formula": "HfNiSi3", "space_group": "Cmmm", "property": "optical response and colour of a metal", "method": {"name": "r²SCAN", "program": "dft", "known_error": "In our tests on 21 metals, its reflectance near 633 nm missed the measured one by 4 percentage points in the median, but by 19 to 28 in copper, TiN and AuAl₂, and in an earlier test by 38 in VN."}, "notes": ["The spectrum is that of independent particles, without local fields or spin–orbit coupling. The free electrons' damping isn't calculated, but taken as 0.1 eV. The transitions between bands are smeared by 0.1 eV, and their lifetimes, which would smooth peaks and dips, are left out.", "A reflectance is a flat surface's at normal incidence, and the colour is that of its mirror reflection in daylight. They and ε are means over polarisations. The film is free-standing and has that mean ε, and the sunlight is AM1.5G. The sphere is far smaller than the wavelength, and a value for a range is a mean over photon energy.", "The lowest plasmon is taken as the first energy at which ε₁ rises through zero with an ε₂ under 2, or under 5 if that zero is sharp. The strongest peak of energy loss can lie far higher. Over 8 eV ε₁ often grazes zero, so the plasmon can be many eV wide, and another zero could have counted. Its energy hasn't been tested against measurement."], "structure": {"cell": {"a": 3.881, "b": 20.125, "c": 3.762}, "sites": [["Hf", "4i", 0, 0.1731, 0], ["Ni", "4j", 0, 0.3864, 0.5], ["Si", "4i", 0, 0.4422, 0], ["Si", "4j", 0, 0.0584, 0.5], ["Si", "4j", 0, 0.2797, 0.5]], "relaxed_in": "r²SCAN", "starting_structure": "a calculated one from the Open Quantum Materials Database"}, "values": {"unscreened_plasma_energy_of_free_electrons_eV": 3.48, "least_unscreened_plasma_energy_over_polarisations_eV": 2.28, "polarisation_of_plasmon_and_onset": "along a", "lowest_plasmon_eV": 19.2, "interband_onset_eV": null, "reflectance_percent": {"450 nm": 52, "550 nm": 53, "633 nm": 53, "650 nm": 54}, "permittivity_at_633_nm": {"ε1": 4.2, "ε2": 21}, "interband_ε2": {"0.5 eV": 56, "0.75 eV": 37, "1 eV": 41, "1.25 eV": 35, "1.5 eV": 26, "2 eV": 21, "3 eV": 19, "5 eV": 14}, "colour_CIELAB": {"L*": 78, "a*": 0, "b*": 0, "C*": 1}, "sunlight_absorbed_by_an_opaque_piece_percent": 43, "daylight_through_a_10_nm_film_percent": 21, "width_of_hyperbolic_range_eV": 0.0, "absorption_of_a_small_sphere_in_water_um2_per_um3": {"400 to 700 nm": 11, "700 to 1350 nm": 4.2}, "mean_interband_ε2_from_800_to_2500_nm": 38}, "ground_state": {"method": "r²SCAN", "program": "dft", "energy_above_hull_meV_per_atom": 31, "magnetic_order": "none"}, "notes_on_the_results": {"notes": ["The free electrons' plasma energy is 3.48 eV (4.0 along a, 2.3 along b and 3.8 along c). The plasmon is given for light polarised along a, where the crystal conducts best. That polarisation's ε₁ first rises through zero at 0.79 eV, but with an ε₂ of 47 that is too damped to count as a plasmon. The lowest zero that is sharp, or has little loss, is the plasmon at 19.20 eV.", "For light polarised along a, the ε₂ of the transitions between bands is already over 1 at 0.3 eV, the lowest energy that is looked at, so no onset is given. A clear window, in which it stays under 1 just above the plasmon, is looked for only where the plasmon lies under 5 eV.", "At 633 nm, by axis, ε is −1.8 + 20i along a, 13 + 20i along b and 1.1 + 24i along c. Depending on the polarisation, it reflects 55% along a, 49% along b and 56% along c, a contrast of 7 points.", "The absorption of a small sphere of it in water has no strong, clear peak between 0.5 and 5 eV, but rises to 39 μm² per μm³ by 5 eV. The sphere's plasmon needs ε₁ near −3.5 and a small ε₂.", "From 2.30 eV to 4.81 eV, ε₁ is negative for one polarisation and positive for another, and that is the widest of several such stretches. But to count as hyperbolic it has to be larger in size than ε₂ in both, and no such range is 0.05 eV wide. Within that stretch it comes nearest at 3.85 eV, where ε is −2.5 + 13i along a, 2.9 + 15i along b and −1.5 + 12i along c."]}, "run_times": {"this_property": ["r²SCAN single point with independent-particle optics (10 atoms, 480 k-points, 124 bands, k·p interpolation between the k-points): 3.7 min on 4 vCPUs (Intel Xeon)."]}}